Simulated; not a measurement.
{"material": "amorphous As₄₄Ge₂₅Se₃₁", "family": "selector and phase-change alloys", "design": {"base": "As", "second": "Se", "second_percent": 31, "third": "Ge", "third_percent": 25, "fourth": null, "fourth_percent": 0}, "nominal_atomic_percent": {"As": 44.0, "Ge": 25.0, "Se": 31.0}, "method": "One cell of this glass, which learned potentials quenched from the melt and DFT then relaxed. One cell's values scatter about the glass's. The melts were cooled under a load, which was chosen to bring six trial glasses near their measured densities. So fast a quench leaves more disorder than a real glass has, and the composition may really crystallise or unmix. VASP then calculated the cells in r²SCAN+rVV10 at one k-point, without spin. A cell counts as relaxed if no force is over 0.15 eV/Å. A learned potential proposes how the ions follow a strain or a field, and directions in which it slides are pinned. That can leave one cell's modulus a fifth too high. The moduli are Voigt's averages, an upper bound. Neighbours are counted within 0.4 Å of the sum of their covalent radii but not across four-membered rings, and their means are over the atoms. The mean bond length averages each kind of bond's median. The formation energy is from the elements' crystals and molecules, whose runs had their own cutoff and k-meshes, with no correction. The electrons' responses are plain r²SCAN's. The spectrum is of independent electrons on a finer mesh, with the empty bands raised by HSE06's shift. Tauc's line is fitted where α is 100,000 to 400,000 per cm. The index is at 1550 nm, from that spectrum alone. The index leaves out the defects' absorption, below the Tauc gap or under 0.25 eV in r²SCAN. A nearly gapless cell's index can be a fifth from the others'.", "check_against_measurements": {"summary": "Against measurements on chalcogenide films and glasses, this method's mean error, and its root-mean-square error in a change, were: density 3% low and 4% (32 cases, and 1 with no value); Young's modulus 14% low and 20% (32 cases); index 7% high and 11% (18 cases); dielectric constant κ 4% high and 24% (8 cases, and 2 with no value); Tauc gap 22% low and 29% (27 cases). Over amorphous materials of all sorts, they were 1% high and 2% for 50 bond lengths, and 1% high and 13% for 53 coordination numbers. Between like materials the Tauc gap did no better than predicting no change. There were too few cases to judge dielectric constant κ. No formation energy or thermal conductivity was compared.", "properties": {"density": {"bar": "met", "least_change_taken_as_resolved": "10%"}, "Young's modulus": {"bar": "missed, with an error in a change of 20%, against a bar of 13% and 44% for predicting no change", "least_change_taken_as_resolved": "22%"}, "refractive index": {"bar": "missed, with an error in a change of 11%, against a bar of 3.5% and 22% for predicting no change", "least_change_taken_as_resolved": "13%"}, "mean bond length": {"bar": "missed, with an error in a change of 2.7% among films, against a bar of 2% and 22% for predicting no change", "least_change_taken_as_resolved": "4%"}, "mean coordination number": {"bar": "missed, with an error in a change of 13% (15% among films), against a bar of 10% and 69% for predicting no change", "least_change_taken_as_resolved": "17%"}}, "failed": {"Tauc gap, between like materials": "an error in a change of 29%, against a bar of 9% and 24% for predicting no change"}}, "atoms_in_the_cell": {"As": 44, "Ge": 25, "Se": 31}, "density_g_per_cm3": 4.637, "youngs_modulus_gpa": 26.876, "mean_coordination": 2.92, "mean_bond_length_angstrom": 2.45, "formation_energy_ev_per_atom": -0.023, "refractive_index": 3.427, "tauc_gap_ev": 1.062, "bulk_modulus_gpa": 20.721, "shear_modulus_gpa": 10.467, "hse06_gap_between_levels_at_gamma_ev": 0.515, "failures": ["It gave no response to a field. Its gap in r²SCAN is under 0.25 eV, which is too narrow for a finite field."], "structure_from_the_learned_potential": {"cubic_cell_side_angstrom": 13.936, "positions_angstrom": {"As": [[7.842, 1.278, 2.861], [4.655, 2.956, 2.921], [1.237, 1.784, 9.06], [3.255, 4.143, 1.336], [13.93, 12.307, 0.832], [3.23, 10.735, 9.662], [11.807, 8.051, 4.934], [8.582, 12.894, 2.387], [13.786, 6.629, 7.147], [2.682, 3.714, 8.454], [7.523, 11.984, 4.487], [11.899, 13.095, 13.645], [4.84, 13.275, 1.013], [2.69, 1.09, 10.996], [8.096, 13.274, 8.075], [13.837, 13.78, 4.155], [2.917, 1.173, 3.311], [10.323, 6.054, 0.247], [5.438, 12.853, 11.619], [1.431, 5.837, 8.914], [11.574, 4.985, 12.422], [0.642, 8.903, 7.829], [4.285, 13.076, 3.39], [9.933, 7.915, 12.592], [13.152, 11.667, 3.102], [8.849, 11.129, 11.392], [11.959, 1.738, 11.017], [2.313, 3.802, 6.067], [11.494, 9.952, 7.984], [9.657, 2.504, 0.387], [12.121, 7.78, 11.359], [0.158, 9.786, 0.365], [12.142, 12.333, 9.368], [6.928, 11.963, 0.81], [13.182, 10.284, 6.303], [4.91, 0.599, 9.87], [5.601, 10.694, 10.467], [2.018, 0.191, 7.303], [13.135, 13.66, 11.543], [9.623, 0.787, 11.35], [9.121, 4.38, 12.671], [2.31, 7.21, 3.292], [9.323, 12.718, 6.006], [3.8, 6.539, 1.441]], "Ge": [[1.881, 9.333, 2.105], [12.489, 2.742, 2.655], [11.054, 4.016, 6.075], [2.21, 9.904, 12.999], [5.902, 1.482, 1.409], [9.669, 10.355, 6.47], [5.937, 5.14, 9.707], [6.289, 0.141, 4.373], [3.315, 6.846, 7.658], [6.915, 6.271, 5.678], [10.902, 11.082, 12.697], [6.728, 11.227, 8.299], [0.246, 6.12, 2.473], [0.026, 7.533, 13.021], [7.147, 5.443, 0.18], [3.359, 1.628, 5.669], [5.956, 6.917, 2.659], [7.723, 13.031, 12.576], [4.441, 3.869, 13.118], [3.763, 12.834, 8.481], [13.843, 12.821, 6.482], [11.855, 2.7, 13.237], [9.753, 12.756, 9.828], [11.47, 6.828, 8.301], [9.19, 3.928, 8.774]], "Se": [[0.364, 5.418, 0.169], [5.441, 5.86, 12.229], [5.907, 8.292, 4.552], [2.21, 11.771, 11.555], [13.663, 2.036, 0.717], [8.33, 5.965, 9.573], [4.968, 11.75, 6.747], [2.06, 7.876, 11.77], [10.421, 9.492, 0.41], [3.819, 9.963, 0.837], [2.674, 3.422, 11.592], [1.413, 10.938, 3.806], [7.813, 9.271, 7.522], [7.287, 7.796, 0.881], [10.221, 6.449, 5.973], [5.174, 7.388, 8.968], [7.12, 5.042, 3.526], [4.059, 5.439, 5.797], [12.247, 7.523, 2.589], [12.689, 10.124, 11.372], [10.433, 3.828, 2.261], [2.682, 8.854, 6.574], [8.709, 3.29, 6.569], [11.746, 1.003, 4.086], [5.653, 1.513, 6.247], [10.048, 9.518, 4.245], [8.162, 2.298, 10.218], [13.91, 4.199, 3.869], [12.174, 0.126, 7.659], [11.57, 4.19, 8.638], [6.185, 2.251, 13.093]]}}, "structure_relaxed_by_dft": {"cubic_cell_side_angstrom": 13.937, "positions_angstrom": {"As": [[7.855, 1.135, 2.724], [4.769, 2.926, 2.87], [1.194, 1.747, 9.006], [3.208, 4.005, 1.344], [13.899, 12.22, 0.844], [3.269, 10.817, 9.651], [11.883, 8.091, 4.807], [8.503, 12.72, 2.317], [13.857, 6.69, 7.159], [2.617, 3.706, 8.413], [7.512, 11.95, 4.544], [11.856, 13.034, 13.666], [4.735, 13.158, 1.028], [2.729, 1.112, 10.923], [8.175, 13.278, 8.068], [13.858, 13.71, 4.156], [2.975, 1.219, 3.332], [10.21, 6.026, 0.114], [5.488, 12.986, 11.6], [1.396, 5.818, 8.981], [11.424, 4.929, 12.276], [0.757, 8.926, 7.87], [4.254, 13.059, 3.446], [9.777, 7.949, 12.513], [13.161, 11.566, 3.146], [8.846, 11.204, 11.435], [12.15, 1.768, 10.896], [2.527, 4.004, 5.981], [11.509, 9.807, 7.961], [9.693, 2.339, 0.286], [12.015, 7.734, 11.337], [0.179, 9.727, 0.343], [12.226, 12.313, 9.477], [6.758, 11.765, 0.822], [13.24, 10.208, 6.33], [4.984, 0.73, 9.808], [5.636, 10.81, 10.51], [2.087, 0.245, 7.246], [13.157, 13.613, 11.571], [9.812, 0.977, 11.29], [9.041, 4.214, 12.585], [2.266, 7.052, 3.333], [9.398, 12.684, 6.0], [3.633, 6.435, 1.35]], "Ge": [[1.83, 9.197, 2.153], [12.47, 2.651, 2.617], [10.932, 4.102, 6.036], [2.23, 9.8, 12.974], [5.882, 1.342, 1.314], [9.714, 10.312, 6.438], [5.963, 5.251, 9.871], [6.318, 0.122, 4.354], [3.42, 6.861, 7.904], [6.566, 6.937, 5.544], [10.881, 11.032, 12.706], [6.79, 11.245, 8.336], [0.197, 5.994, 2.498], [13.818, 7.486, 13.045], [7.209, 5.363, 0.29], [3.438, 1.727, 5.669], [5.798, 7.022, 2.481], [7.743, 13.128, 12.765], [4.378, 3.803, 13.115], [3.829, 12.929, 8.48], [13.889, 12.781, 6.529], [11.889, 2.685, 13.152], [9.818, 12.831, 9.895], [11.574, 7.019, 8.301], [9.163, 4.096, 8.802]], "Se": [[0.403, 5.406, 0.179], [5.452, 5.841, 12.4], [5.462, 8.67, 4.125], [2.293, 11.752, 11.657], [13.681, 2.013, 0.669], [8.352, 6.088, 9.808], [5.036, 11.776, 6.775], [1.909, 7.798, 11.721], [10.347, 9.433, 0.406], [3.787, 9.764, 0.854], [2.583, 3.444, 11.575], [1.469, 10.901, 3.778], [7.834, 9.259, 7.51], [7.256, 7.787, 0.751], [10.332, 6.624, 6.057], [5.1, 7.554, 9.375], [7.076, 5.414, 3.672], [4.597, 5.266, 6.473], [12.135, 7.3, 2.489], [12.656, 10.051, 11.365], [10.439, 3.752, 2.161], [2.768, 8.712, 6.554], [8.504, 3.745, 6.565], [11.744, 0.883, 4.038], [5.75, 1.556, 6.203], [10.069, 9.532, 4.167], [8.204, 2.288, 10.056], [0.005, 4.033, 3.861], [12.192, 0.075, 7.704], [11.525, 4.195, 8.562], [6.135, 2.201, 13.023]]}}, "run_times": ["melt and quench on a learned NEP in LAMMPS, and an anneal on PET-MAD-S 1.6, 6 runs (100 atoms): 844 to 955 s each on 4 vCPUs (AMD EPYC, Intel Xeon).", "r²SCAN+rVV10 relaxation in VASP, 6 runs (100 atoms): 279 to 1,085 s each on 16 vCPUs (AMD EPYC, Intel Xeon).", "r²SCAN response to a field in VASP, 3 runs (100 atoms): 2,195 to 3,409 s each on 16 vCPUs (AMD EPYC).", "r²SCAN+rVV10 force constants in VASP, 3 runs (100 atoms): 525 to 722 s each on 16 vCPUs (AMD EPYC).", "r²SCAN+rVV10 elastic constants in VASP, 6 runs (100 atoms): 613 to 1,067 s each on 16 vCPUs (AMD EPYC).", "HSE06 levels in VASP, 4 runs (100 atoms): 157 to 270 s each on 16 vCPUs (AMD EPYC, Intel Xeon).", "r²SCAN optical spectrum in VASP, 4 runs (100 atoms): 385 to 721 s each on 16 vCPUs (AMD EPYC, Intel Xeon).", "r²SCAN response to a field in VASP, with no result: 91 s on 16 vCPUs (AMD EPYC)."]}